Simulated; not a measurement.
{"formula": "NiRh2Se4", "space_group": "C2/m", "property": "surface energy and work function", "of": {"face": "(0 0 1)", "termination": "half a plane of Se, with half a plane of Ni at 0.17 Å, half a plane of Se at 0.34 Å and Rh at 1.69 Å beneath it as cut"}, "method": {"name": "r²SCAN on a slab", "program": "dft", "known_error": "In our r²SCAN tests on four faces of Fe and Ni, work functions were 0.25 to 1.0 eV too low, and Fe's mean surface energy matched measurement; other magnets' are untested."}, "notes": ["The slab was started in the crystal's magnetic order, and no other was tried at the face.", "The surface stress is rough: in our test on one face of a metal, it went from 0.8 to 1.9 N/m with the mesh and the thickness.", "The moments are sizes, for each element's outermost atoms, however deep those lie. Each is within a sphere whose radius is about 0.4 of its atom's shortest bond, so a change in that bond at the face changes the value by that alone.", "The cut isn't flat, but goes round some atoms.", "The cut breaks 12.9 Rh–Se (2.54 to 2.59 Å), 4.3 Ni–Rh (2.85 Å) and 4.3 Ni–Se (2.53 Å) bonds per nm², for the two new faces together.", "The slab is bare and stoichiometric. A learned potential (PET-OMat) chose its cut and starting positions, from which r²SCAN relaxed it. A reconstruction may have been missed, and no other thickness was tried.", "The remaining notes are on the crystal's structure and ground state.", "A real form can lie above another if it is made at high pressure or temperature. DFT can also misrank two forms, as r²SCAN puts rutile above anatase, and hcp Co above bcc.", "Without a U, r²SCAN can turn an insulating sulfide or selenide with moments into a metal, as r²SCAN did GaV₄S₈ in our tests, though most such metals had no gap in HSE06 either.", "r²SCAN can give a metal moments that are too large, or that the real one lacks, and can choose the wrong order."], "caution": "The crystal's structure or ground state is in some doubt; see the notes after the results.", "structure": {"cell": {"a": 12.594, "b": 3.683, "c": 6.402, "beta": 119.86}, "sites": [["Ni", "2a", 0, 0, 0], ["Rh", "4i", 0.2603, 0, 0.2732], ["Se", "4i", 0.1263, 0, 0.4543], ["Se", "4i", 0.3699, 0, 0.0309]], "relaxed_in": "r²SCAN", "starting_structure": "a measured one from the Crystallography Open Database", "slab": {"atoms": 28, "thickness_A": 11.1, "surface_cell": {"a": 3.68, "b": 12.59, "gamma": 90.0}}}, "values": {"surface_energy_J_per_m2": 0.67, "work_function_eV": 5.15, "tensile_surface_stress_averaged_over_directions_N_per_m": 1.3, "outer_atoms_move_out_from_slab_middle_A": {"Se": -0.02}, "moment_within_spheres_of_topmost_atoms_μB": {"Ni": 0.11}, "their_moment_within_spheres_in_the_crystal_μB": {"Ni": 1.07}}, "ground_state": {"method": "r²SCAN", "program": "dft", "energy_above_hull_meV_per_atom": 49, "magnetic_order": "antiferromagnetic"}, "notes_on_the_results": {"notes": ["The remaining notes are on the crystal's structure and ground state.", "The crystal lies 49 meV per atom above another structure of this formula, one built by analogy with a form of NiRh₂S₄, in space group Fd-3m.", "A non-collinear magnetic order, of which none was calculated, is likely to be lower."]}, "run_times": {"this_property": ["The learned potential PET-OMat, first guess at the structure, which DFT may not use (14 atoms): 11 s on 4 vCPUs (AMD EPYC).", "The learned potential PET-OMat, screening and relaxations of candidate slabs, 3 runs (at most 96 atoms): from 47 s (1 face) to 4.5 min (16 faces) on 16 vCPUs, summing to 6.1 min.", "r²SCAN relaxation in a fixed cell, 5 runs (spin-polarised, cell with vacuum): from 35 s (28 atoms, 30 k-points, 6 steps) to 1.8 min (28 atoms, 25 k-points, 6 steps) on 16 vCPUs, summing to 6.0 min.", "r²SCAN single point, 8 runs (spin-polarised): from 29 s (14 atoms, 810 k-points) to 2.6 min (28 atoms, 384 k-points) on 16 vCPUs, summing to 8.3 min.", "Together these used 5.5 vCPU-hours.", "These runs were for 4 cuts of its faces together."]}}